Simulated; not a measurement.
{"formula": "Ba2YInSe5", "space_group": "Cmc2_1", "property": "surface energy and band edges", "of": {"face": "(0 0 1)", "terminations": ["Ba, with Se at 0.32 Å beneath it as cut", "Se, with Ba at 0.65 Å beneath it as cut"]}, "method": {"name": "r²SCAN+rVV10 on a slab", "program": "dft"}, "notes": ["The cut breaks 17.4 Ba–Se (3.31 to 3.84 Å) bonds per nm², for the two new faces together.", "The slab's two sides differ, so its energy and stress are their means, and any pair of numbers is in the order of the terminations.", "The slab is bare and stoichiometric. A learned potential (PET-OMat) chose its cut.", "The remaining notes are on the crystal's structure and ground state.", "The gap in r²SCAN+rVV10 is typically 20 to 30% too narrow, by our tests."], "caution": "Some of these results are doubtful; see the notes after them.", "structure": {"cell": {"a": 4.27, "b": 18.811, "c": 13.322}, "sites": [["Ba", "4a", 0, 0.1172, 0], ["Ba", "4a", 0, 0.1325, 0.3679], ["Y", "4a", 0, 0.2107, 0.6639], ["In", "4a", 0, 0.4482, 0.2449], ["Se", "4a", 0, 0.05, 0.6314], ["Se", "4a", 0, 0.291, 0.0238], ["Se", "4a", 0, 0.3129, 0.3127], ["Se", "4a", 0, 0.3568, 0.6813], ["Se", "4a", 0, 0.4948, 0.9163]], "relaxed_in": "r²SCAN+rVV10", "starting_structure": "a measured one from the Crystallography Open Database", "slab": {"atoms": 36, "thickness_A": 26.6, "surface_cell": {"a": 4.27, "b": 9.64, "gamma": 77.2}}}, "values": {"mean_surface_energy_J_per_m2": null, "ionisation_energy_eV": null, "electron_affinity_eV": null}, "ground_state": {"method": "r²SCAN+rVV10", "program": "dft", "energy_above_hull_meV_per_atom": 0, "magnetic_order": "none"}, "notes_on_the_results": {"notes": ["As cut, the slab has an electric field inside, from a polar cut or from charge that passes between its sides, and it wasn't relaxed. Another termination of this face needn't have one. Such a field tilts a slab's levels, and makes its energy depend on its thickness. So its figures are unreliable, and none is given as a value."], "on_the_method": {"known_error": "None applies, since it gives no value."}}, "run_times": {"this_property": ["The learned potential PET-OMat, first guess at the structure, which DFT may not use (18 atoms): 11 s on 4 vCPUs (AMD EPYC).", "The learned potential PET-OMat, screening and relaxations of candidate slabs, 4 runs (at most 128 atoms): from 49 s (1 face) to 4.5 min (14 faces) on 16 vCPUs, summing to 8.3 min.", "r²SCAN+rVV10 relaxation in a fixed cell (36 atoms, 8 k-points, cell with vacuum, 8 steps): 2.4 min on 4 vCPUs (AMD EPYC).", "r²SCAN+rVV10 relaxation in a fixed cell, 5 runs (cell with vacuum): from 77 s (90 atoms, 2 k-points, 6 steps) to 5.6 min (144 atoms, 2 k-points, 7 steps) on 16 vCPUs, summing to 15 min.", "r²SCAN+rVV10 single point, 6 runs: from 46 s (18 atoms, 30 k-points) to 84 s (36 atoms, 10 k-points, cell with vacuum) on 4 vCPUs (Intel Xeon), summing to 6.3 min.", "r²SCAN+rVV10 single point, 13 runs: from 19 s (90 atoms, 1 k-point, cell with vacuum) to 4.5 min (90 atoms, 4 k-points, cell with vacuum) on 16 vCPUs, summing to 25 min.", "r²SCAN+rVV10 single point with band energies, 3 runs (cell with vacuum): from 96 s (54 atoms, 10 k-points, bands at 21 k-points) to 23 min (144 atoms, 4 k-points, bands at 9 k-points) on 16 vCPUs, summing to 31 min.", "r²SCAN+rVV10 single point with band energies, 2 runs (18 atoms, 20 k-points, bands at 1 k-point): 28 to 30 s each on 4 vCPUs (Intel Xeon).", "HSE06 single point (18 atoms, 20 k-points): 30 s on 32 vCPUs (Intel Xeon).", "HSE06 single point, 3 runs (cell with vacuum): from 2.5 min to 4.0 min (both of those: 90 atoms, 1 k-point) on 16 vCPUs, summing to 9.6 min.", "Together these used 25 vCPU-hours.", "These runs were for 5 cuts of its faces together."]}}